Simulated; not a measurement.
{"material": "W(110) on VB(101) (CrB structure)", "family": "metal films on borides", "design": {"metal": "W(110)", "substrate": "VB(101)"}, "interface": "W(110) on VB(101) (CrB structure)", "metal_structure": "bcc", "model": "A clean film on a clean face, at 0 K. It is strained to a common cell with at least six of its atoms to a layer, and never to a smaller one or a multiple of that, even where the two lattices match, so it usually meets the face at many different sites. The work of adhesion is the work to part them, or twice the metal's surface energy if that is less. The contact angle follows from it by the Young–Dupré equation.", "method": "r²SCAN+rVV10 with PAW at 450 eV, in the DFT code. The learned potential PET-MAD searched for the face's reconstruction and the film's placing, and DFT relaxed the lowest that it found, with the ceramic's lower half held and the film's outer layers rigid. There is no dipole correction. Each material's crystal and surface energy, and an insulator's band edges, were calculated once beforehand, and aren't among this design's timed runs.", "check_against_measurements": {"summary": "The work of adhesion was compared with published wetting, mostly read at second hand (Samsonov 1973, Passerone 2006 and 2007, and others). Nearly all is of liquid drops, whose works were divided by 0.78, the median ratio of the liquids' measured tensions to the calculated surface energies. On 18 pairs, changes were 1.21 J/m² off, against 1.36 for predicting none. All 18 were calculated to wet fully, though 13 were measured at over 90°, perhaps on oxidised faces. Each value is then twice the metal's surface energy, whatever the substrate. With one disputed pair, Cu on TiB₂, the method is no better than predicting no change. The height is unchecked. Those pairs are all on TiB₂, ZrB₂ and HfB₂, so the other borides are unchecked, as are films of Sb, Bi and compounds.", "properties": {"work of adhesion": {"bar": "missed, with an error in a change of 1.21 J/m² where at most 0.45 was allowed, and 55% of signs right where 80% were needed", "least_change_taken_as_resolved": "1.3 J/m²"}}}, "known_limit": "The work to part is the strained film's, while the metal's surface energy is the unstrained one. The contact angle, the cap on the work of adhesion and any interface energy therefore mix the two, and may be biased where the strain changes the film's area by over 5%, as it does in this cell. The size of that bias wasn't calculated.", "work_of_adhesion_J_per_m2": 5.38, "work_to_part_J_per_m2": 5.38, "work_to_part_before_sides_relax_J_per_m2": 6.1, "work_to_part_by_PET_MAD_J_per_m2": 4.8, "given_back_as_sides_relax_J_per_m2": {"film": 0.41, "ceramic": 0.31}, "contact_angle_degrees": 68, "metal_surface_energy_J_per_m2": 3.91, "ceramic_surface_energy_mean_of_both_faces_J_per_m2": 3.91, "first_layer_above_highest_ceramic_atom_angstrom": 1.65, "first_layer_to_nearest_ceramic_atom": {"W–V": {"least_angstrom": 2.36, "mean_angstrom": 2.64, "film_atoms": 9, "film_atoms_near_the_least": 5, "near_means_within_angstrom": 0.35}, "W–B": {"least_angstrom": 2.18, "mean_angstrom": 2.36, "film_atoms": 9, "film_atoms_near_the_least": 7, "near_means_within_angstrom": 0.35}}, "in_the_top_angstrom_of_a_cell_of_the_bare_face": "4 B and 2 V", "area_angstrom2": 67.6, "film_principal_strains": [0.0323, 0.0297], "angle_as_laid_between_film_shortest_in_plane_bond_and_face_shortest_repeat_degrees": 0.0, "k_mesh": [3, 3, 1], "crystals": ["VB is indexed in Cmcm, with a = 3.025 Å, b = 7.993 Å, c = 2.954 Å, as DFT relaxed it. It started from the Crystallography Open Database's entry 2107291, which PET-MAD relaxed first."], "structure_relaxed_by_PET_MAD": {"cell_angstrom": [[0.0, 7.993, 0.0], [-8.457, 0.0, 0.0], [0.0, 0.0, 26.739]], "elements": ["V", "V", "V", "V", "B", "B", "B", "B", "V", "V", "V", "V", "B", "B", "B", "B", "V", "V", "V", "V", "B", "B", "B", "B", "V", "V", "V", "V", "B", "B", "B", "B", "V", "V", "B", "B", "V", "V", "B", "B", "V", "V", "V", "V", "B", "B", "B", "B", "V", "V", "V", "V", "B", "B", "B", "B", "V", "V", "V", "V", "B", "B", "B", "B", "W", "W", "W", "W", "W", "W", "W", "W", "W", "W", "W", "W", "W", "W", "W", "W", "W", "W", "W", "W", "W", "W", "W", "W", "W", "W", "W", "W", "W", "W", "W", "W", "W", "W", "W", "W"], "positions_angstrom": [[-3.676, 5.207, 5.536], [-7.904, 5.207, 5.536], [-1.561, 6.782, 5.536], [-5.79, 6.782, 5.536], [-3.634, 7.44, 5.5], [-7.862, 7.44, 5.5], [-1.52, 4.549, 5.5], [-5.748, 4.549, 5.5], [-2.591, 1.156, 6.544], [-6.819, 1.156, 6.544], [-0.477, 2.84, 6.545], [-4.705, 2.84, 6.545], [-2.584, 3.463, 6.384], [-6.813, 3.463, 6.384], [-0.47, 0.533, 6.384], [-4.698, 0.533, 6.384], [-1.497, 5.187, 7.592], [-5.725, 5.187, 7.592], [-3.611, 6.803, 7.592], [-7.839, 6.803, 7.592], [-1.49, 7.508, 7.57], [-5.718, 7.508, 7.57], [-3.604, 4.482, 7.57], [-7.833, 4.482, 7.57], [-0.416, 1.181, 8.627], [-4.645, 1.181, 8.627], [-2.53, 2.816, 8.627], [-6.759, 2.816, 8.627], [-0.416, 3.495, 8.627], [-4.645, 3.495, 8.627], [-2.53, 0.502, 8.627], [-6.759, 0.502, 8.627], [-3.565, 5.184, 9.712], [-7.789, 5.182, 9.718], [-3.553, 7.474, 9.714], [-7.782, 7.472, 9.703], [-1.451, 6.816, 9.726], [-5.673, 6.801, 9.713], [-1.44, 4.527, 9.716], [-5.671, 4.511, 9.704], [-2.474, 1.174, 10.744], [-6.695, 1.149, 10.744], [-0.368, 2.851, 10.759], [-4.583, 2.815, 10.72], [-2.479, 3.538, 10.726], [-6.717, 3.52, 10.721], [-0.363, 0.469, 10.72], [-4.599, 0.465, 10.727], [-1.378, 5.24, 11.926], [-5.624, 5.155, 11.873], [-3.512, 6.812, 11.904], [-7.707, 6.785, 11.873], [-1.403, 7.505, 11.945], [-5.633, 7.437, 11.896], [-3.542, 4.512, 11.865], [-7.74, 4.532, 11.907], [-0.271, 1.218, 12.66], [-4.554, 1.125, 12.722], [-2.437, 2.889, 12.739], [-6.678, 2.796, 12.681], [-0.356, 3.515, 12.956], [-4.55, 3.339, 12.783], [-2.426, 0.691, 12.848], [-6.681, 0.482, 12.939], [-4.477, 4.612, 14.523], [-3.55, 1.978, 14.798], [-2.61, 7.301, 14.533], [-7.424, 4.768, 14.316], [-6.416, 1.81, 14.833], [-5.435, 7.156, 14.382], [-1.701, 4.645, 14.632], [-9.158, 2.098, 14.838], [-8.236, 7.341, 14.525], [-3.584, 5.982, 16.772], [-2.636, 3.338, 16.86], [-1.697, 0.602, 16.841], [-6.388, 5.962, 16.749], [-5.45, 3.348, 16.817], [-4.502, 0.589, 16.832], [-9.192, 5.966, 16.792], [-8.231, 3.375, 16.85], [-7.336, 0.573, 16.857], [-4.509, 4.636, 19.003], [-3.569, 1.971, 19.003], [-2.63, 7.3, 19.003], [-7.328, 4.636, 19.003], [-6.388, 1.971, 19.003], [-5.449, 7.3, 19.003], [-1.69, 4.636, 19.003], [-9.207, 1.971, 19.003], [-8.268, 7.3, 19.003], [-3.569, 5.968, 21.239], [-2.63, 3.303, 21.239], [-1.69, 0.639, 21.239], [-6.388, 5.968, 21.239], [-5.449, 3.303, 21.239], [-4.509, 0.639, 21.239], [-9.207, 5.968, 21.239], [-8.268, 3.303, 21.239], [-7.328, 0.639, 21.239]]}, "structure_relaxed_by_DFT": {"cell_angstrom": [[0.0, 7.993, 0.0], [-8.457, 0.0, 0.0], [0.0, 0.0, 26.739]], "elements": ["V", "V", "V", "V", "B", "B", "B", "B", "V", "V", "V", "V", "B", "B", "B", "B", "V", "V", "V", "V", "B", "B", "B", "B", "V", "V", "V", "V", "B", "B", "B", "B", "V", "V", "B", "B", "V", "V", "B", "B", "V", "V", "V", "V", "B", "B", "B", "B", "V", "V", "V", "V", "B", "B", "B", "B", "V", "V", "V", "V", "B", "B", "B", "B", "W", "W", "W", "W", "W", "W", "W", "W", "W", "W", "W", "W", "W", "W", "W", "W", "W", "W", "W", "W", "W", "W", "W", "W", "W", "W", "W", "W", "W", "W", "W", "W", "W", "W", "W", "W"], "positions_angstrom": [[-3.676, 5.207, 5.536], [-7.904, 5.207, 5.536], [-1.561, 6.782, 5.536], [-5.79, 6.782, 5.536], [-3.634, 7.44, 5.5], [-7.862, 7.44, 5.5], [-1.52, 4.549, 5.5], [-5.748, 4.549, 5.5], [-2.591, 1.156, 6.544], [-6.819, 1.156, 6.544], [-0.477, 2.84, 6.545], [-4.705, 2.84, 6.545], [-2.584, 3.463, 6.384], [-6.813, 3.463, 6.384], [-0.47, 0.533, 6.384], [-4.698, 0.533, 6.384], [-1.497, 5.187, 7.592], [-5.725, 5.187, 7.592], [-3.611, 6.803, 7.592], [-7.839, 6.803, 7.592], [-1.49, 7.508, 7.57], [-5.718, 7.508, 7.57], [-3.604, 4.482, 7.57], [-7.833, 4.482, 7.57], [-0.416, 1.181, 8.627], [-4.645, 1.181, 8.627], [-2.53, 2.816, 8.627], [-6.759, 2.816, 8.627], [-0.416, 3.495, 8.627], [-4.645, 3.495, 8.627], [-2.53, 0.502, 8.627], [-6.759, 0.502, 8.627], [-3.572, 5.18, 9.704], [-7.794, 5.182, 9.708], [-3.555, 7.473, 9.714], [-7.786, 7.471, 9.701], [-1.458, 6.816, 9.706], [-5.678, 6.803, 9.7], [-1.447, 4.526, 9.716], [-5.672, 4.51, 9.705], [-2.474, 1.175, 10.733], [-6.691, 1.147, 10.729], [-0.37, 2.848, 10.739], [-4.583, 2.81, 10.713], [-2.485, 3.55, 10.719], [-6.716, 3.523, 10.708], [-0.363, 0.455, 10.708], [-4.599, 0.453, 10.712], [-1.381, 5.229, 11.891], [-5.638, 5.154, 11.87], [-3.524, 6.826, 11.891], [-7.711, 6.776, 11.844], [-1.398, 7.49, 11.963], [-5.64, 7.427, 11.882], [-3.548, 4.513, 11.887], [-7.742, 4.536, 11.895], [-0.257, 1.211, 12.635], [-4.542, 1.109, 12.699], [-2.43, 2.892, 12.716], [-6.69, 2.789, 12.66], [-0.354, 3.513, 12.937], [-4.557, 3.301, 12.8], [-2.415, 0.718, 12.858], [-6.67, 0.485, 12.92], [-4.453, 4.652, 14.507], [-3.555, 1.98, 14.766], [-2.619, 7.295, 14.52], [-7.41, 4.772, 14.305], [-6.408, 1.82, 14.791], [-5.423, 7.167, 14.404], [-1.698, 4.649, 14.616], [-9.162, 2.093, 14.784], [-8.264, 7.339, 14.549], [-3.568, 5.978, 16.752], [-2.613, 3.335, 16.823], [-1.707, 0.603, 16.802], [-6.374, 5.962, 16.715], [-5.441, 3.36, 16.765], [-4.508, 0.59, 16.794], [-9.194, 5.959, 16.742], [-8.219, 3.357, 16.812], [-7.341, 0.581, 16.817], [-4.502, 4.634, 18.96], [-3.563, 1.97, 18.96], [-2.623, 7.299, 18.96], [-7.321, 4.634, 18.96], [-6.381, 1.97, 18.96], [-5.442, 7.299, 18.96], [-1.683, 4.634, 18.96], [-9.2, 1.97, 18.96], [-8.261, 7.299, 18.96], [-3.562, 5.967, 21.196], [-2.623, 3.302, 21.196], [-1.683, 0.638, 21.196], [-6.381, 5.967, 21.196], [-5.442, 3.302, 21.196], [-4.502, 0.638, 21.196], [-9.2, 5.967, 21.196], [-8.261, 3.302, 21.196], [-7.321, 0.638, 21.196]]}, "run_times": ["search of a film's placings with PET-MAD (100 atoms): 75 s on 16 vCPUs (AMD EPYC).", "r²SCAN+rVV10 relaxation of a slab, 5 runs (36 to 100 atoms): 39 to 193 s each on 16 vCPUs (AMD EPYC, Intel Xeon)."]}